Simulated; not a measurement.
{"formula": "AgCuInGaSe4", "space_group": "I-4", "property": "Bader charges", "method": {"name": "r²SCAN+rVV10, with Bader's analysis of the density", "program": "our DFT code", "known_error": "In our tests on over 100 crystals, our DFT code's and VASP's mean charges of an element differed by 0.01 e in the median, and by about 0.3 e at most, in perchlorates, where our DFT code's match a calculation with all the electrons."}, "notes": ["A Bader charge is not an oxidation state: in a salt it's usually smaller, and in an alloy it also counts how the atoms share the space.", "Our own script averages the atoms' charges, and gives any maximum of the density on a bond between two like atoms of a non-metal or metalloid to those atoms.", "The remaining notes are on the crystal's structure and ground state.", "r²SCAN+rVV10 puts Cu's and Ag's filled d levels too high, so such a compound's gap is typically 0.6 to 1.1 eV too narrow, and can close."], "values": {"mean_charges_e": {"Ag": 0.31, "Cu": 0.43, "In": 1.13, "Ga": 1.07, "Se": -0.73}, "mean_basin_volumes_Å3": {"Ag": 23.1, "Cu": 15.3, "In": 21.0, "Ga": 14.7, "Se": 30.1}}, "structure": {"cell": {"a": 5.874, "c": 11.287}, "sites": [["Ag", "2a", 0, 0, 0], ["Cu", "2c", 0, 0.5, 0.25], ["In", "2d", 0, 0.5, 0.75], ["Ga", "2b", 0, 0, 0.5], ["Se", "8g", 0.2199, 0.2497, 0.374]], "relaxed_in": "r²SCAN+rVV10", "starting_structure": "a calculated one from the Materials Project"}, "ground_state": {"method": "r²SCAN+rVV10", "program": "our DFT code", "energy_above_hull_meV_per_atom": 4, "magnetic_order": "none"}, "run_times": {"this_property": ["Our DFT code, r²SCAN+rVV10 single point with Bader charges (8 atoms, 200 k-points): 50 s on 4 vCPUs (Intel Xeon)."]}}